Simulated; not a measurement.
{"formula": "TiFeZn4", "space_group": "F-43m", "property": "plasma frequency and Fermi velocity", "method": {"name": "r²SCAN", "program": "The DFT code and BoltzTraP2 26.3.1", "known_error": "In our tests on 28 metals, its plasma frequencies missed the measured ones by 13% in the median and were mostly too high, most of all in the magnets Fe and FeSn, at 1.7 and 2.6 times the measured."}, "notes": ["BoltzTraP2 interpolated the bands from 104 irreducible k-points. The sums over the Fermi surface are at 300 K, without spin–orbit coupling. The plasma frequency is Drude's, unscreened. All electrons are taken to have one mean free path λ, which isn't calculated. Correlations that make electrons heavier are left out.", "These are the figures of the magnetic order that is given, and can change much with that order.", "The remaining notes are on the crystal's structure and ground state.", "r²SCAN puts the magnetic metals Cr, Fe and Co too low in energy beside many of their compounds, so one that has been made can seem unstable, most of all where that element is among its competing phases.", "r²SCAN can give a metal moments that are too large, or that the real one lacks, and can choose the wrong order."], "values": {"plasma_frequency_eV": 3.48, "rms_fermi_velocity_1e5_m_per_s": 4.16, "resistivity_times_mean_free_path_1e-16_ohm_m2": 18.1, "spin_polarisation_of_current_percent": 12}, "structure": {"cell": {"a": 6.945}, "sites": [["Ti", "4a", 0, 0, 0], ["Fe", "4c", 0.25, 0.25, 0.25], ["Zn", "16e", 0.6246, 0.6246, 0.6246]], "relaxed_in": "r²SCAN", "starting_structure": "a calculated one from the Alexandria database"}, "ground_state": {"method": "r²SCAN", "program": "dft", "energy_above_hull_meV_per_atom": 77, "magnetic_order": "ferrimagnetic"}, "notes_on_the_results": {"notes": ["The mean plasma frequency is 2.60 eV for the majority spin and 2.31 eV for the minority spin, which add in squares. In these sums the two spins have 0.22 and 0.15 states per eV and atom, with root-mean-square velocities of 4.05 and 4.32 × 10⁵ m/s. With one relaxation time, the current's spin polarisation is 12%, in favour of the majority spin."]}, "run_times": {"this_property": ["r²SCAN single point with band energies, 2 runs (6 atoms, 1,024 k-points, spin-polarised): 22 s (bands at 45 k-points) and 30 s (bands at 104 k-points) on 4 vCPUs (Intel Xeon).", "r²SCAN single point with band energies (6 atoms, 1,024 k-points, bands at 320 k-points, spin-polarised): 15 s on 16 vCPUs (Intel Xeon).", "BoltzTraP2, band interpolation and Boltzmann transport, 2 runs (6 atoms, 6 bands): 5 s (45 irreducible k-points) and 5 s (104 irreducible k-points) on 4 vCPUs (AMD EPYC).", "Together these used 8.1 vCPU-minutes."]}}